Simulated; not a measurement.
{"property": "migration barrier of a dopant or an impurity", "host": "Si2N2O", "host_structure": "orthorhombic", "guest": "S", "defect": "interstitial S", "charge": -2, "unpaired_electrons": 0, "choice_of_charge": "A rough first look in r²SCAN tried the charges +2, 0 and −2. This one was taken as the lowest of those over part of the gap. It needn't be the stable one at a given Fermi level.", "definition": "The highest point of the lowest path that was found on which the guest can travel without end in at least one direction, counted from the defect's lowest form (a form is a relaxed local minimum), at a fixed charge and spin. As for diffusion in equilibrium, the path needn't pass through that form, though a guest that starts there has to get out of it first. The guest may take a host atom's site while that atom stays beside it (within 3.3 Å for the lowest form, unless the path has a lower one, and about 4.7 Å on the way, or 0.3 Å more in the larger cell). It leaves out the energy to form the defect, and any trapping at others.", "method": "Plane-wave PAW DFT in our DFT code, on the host's r²SCAN lattice, with the supercell fixed and all atoms free. Forms were relaxed from many starts and joined by climbing-image elastic bands, in r²SCAN at 420 eV, in 80 sites with one mean-value k-point. The search then went on from its low forms and hops in 240 sites with the Γ point. In all it took 212 relaxations and 149 bands in r²SCAN. r²SCAN's barrier is from single points on the deciding structures, at 520 eV with one mean-value k-point. HSE06's adds to each of those the change from r²SCAN to HSE06 in the 80-site cell, where both relaxed the forms and the bands. HSE06 had no search of its own. The barrier has no spin polarisation. Single points at 420 eV, with the searches' k-points, then tested the lowest form and the highest saddle against r²SCAN's triplet and, if that lay under 2.5 eV above, against a start with opposite spins. Warnings about magnetism can come from those. A charged cell has a uniform background, and no correction, which would nearly cancel in a barrier. There is no zero-point, thermal, spin–orbit or added dispersion term.", "known_errors": "Against measured barriers of interstitials, r²SCAN missed 13 in covalent semiconductors, mostly silicon, by 0.11 eV on average (at worst 0.75 too low); 5 of H, Li and He in TiO₂, SnO₂ and In₂O₃ by 0.42 eV on average (at worst 1.15 too low); and 10 loosely measured ones, most in nitrides, by 0.43 eV on average (at worst 1.15 too low). HSE06 did about as well. None was of a halogen or in HfO₂, ZrO₂ or Al₂O₃, and a measured barrier can include trapping or be along a harder direction. The search can miss a lower form or path. A second one, with other random starts and twice the effort, moved 3 of 97 barriers by over 0.1 eV. VASP, on the same structures, came within 0.02 eV of 18 r²SCAN barriers of closed-shell defects in hosts with a gap, on average, and 0.11 at worst.", "migration_barrier_eV": {"r2SCAN": 0.98, "HSE06": 0.95}, "r2SCAN_barrier_is_for_travel": "along [0 0 1]", "directions": {"about": "These are r²SCAN's as relaxed, and those by extent count from form A. Directions and planes are in the conventional cell, and stand for their equivalents, which together may span more dimensions than one path does. All but the lowest had a lighter search, and so are upper bounds.", "r2SCAN_barriers_by_extent_of_travel_eV": {"along [0 0 1]": 0.98, "within the (1 0 0) plane": 3.37}}, "path": {"about": "Structures and energies here are r²SCAN's as relaxed, before the final single points, and energies count from form A. A letter stands for all of a form's copies by symmetry, and a hop may be taken either way. Up to five of the lowest forms are listed, with those on the path. Other atoms than those named may lie well off their sites.", "forms": {"A": {"r2SCAN_energy_eV": 0.0, "is": "S between the sites, with a displaced O atom 2.6 Å from it. Nearest to the guest are 2 Si at 2.14 Å and 1 O at 2.59 Å."}, "B": {"r2SCAN_energy_eV": 0.29, "is": "S between the sites. Nearest to the guest are 2 Si at 2.17 Å and 2 O at 2.55 to 2.69 Å."}, "C": {"r2SCAN_energy_eV": 0.31, "is": "S 0.8 Å from a site of O, with a displaced O atom 2.8 Å from it. Nearest to the guest are 2 Si at 2.07 to 2.12 Å."}, "D": {"r2SCAN_energy_eV": 0.47, "is": "S between the sites. Nearest to the guest are 2 Si at 2.28 Å, 1 O at 2.56 Å, 2 Si at 2.72 to 2.73 Å and 2 N at 2.76 Å."}, "E": {"r2SCAN_energy_eV": 0.78, "is": "S between the sites. Nearest to the guest are 2 Si at 2.22 to 2.38 Å, 1 O at 2.63 Å and 2 N at 2.71 to 2.77 Å."}}, "hops": [{"hop": 1, "between": ["B", "A"], "largest_moves": "S by 1.3 Å and O by 1.1 Å", "r2SCAN_energies_along_it_eV": [0.29, 0.44, 0.98, 0.83, 0.86, 0.51, 0.09, 0.0], "is_the_highest": true}, {"hop": 2, "between": ["A", "B"], "largest_moves": "O by 1.6 Å and S by 1.4 Å", "r2SCAN_energies_along_it_eV": [0.0, 0.08, 0.3, 0.42, 0.35, 0.29]}], "a_sequence_of_hops_that_repeats": [1, 2], "at_the_highest_saddle": "Nearest to the guest are 1 Si at 2.26 Å, 2 Si at 2.62 to 2.77 Å, 2 O at 2.62 to 2.67 Å and 1 N at 2.81 Å."}, "r2SCAN_as_relaxed_by_sites_in_the_supercell_eV": {"80": 0.89, "240": 0.98, "80, for the larger cell's form and saddle": 0.88}, "structures": {"about": "The cells are the host's r²SCAN ones. The atoms are those within 4.5 Å of the guest, in Å from it, as r²SCAN relaxed them. The saddle needn't lie beside the lowest form.", "space_group": "Cmc2_1 (36)", "conventional_cell_ang": [[8.884, 0.0, 0.0], [0.0, 5.501, 0.0], [0.0, 0.0, 4.856]], "supercell_ang": [[8.884, 11.003, 0.0], [8.884, -11.003, 0.0], [8.884, 0.0, -14.568]], "lowest_form": ["S 0.00 0.00 0.00", "Si 1.40 1.54 0.51", "Si -1.40 1.54 0.51", "O 0.00 2.48 0.74", "N 2.74 0.34 -0.22", "N -2.74 0.34 -0.22", "O 0.00 -2.12 -2.27", "N 1.98 -2.47 -0.28", "N -1.98 -2.47 -0.28", "Si 2.92 -1.20 0.47", "Si -2.92 -1.20 0.47", "N 1.93 1.65 2.20", "N -1.93 1.65 2.20", "O 0.00 -2.03 2.70", "Si 1.58 -2.33 -1.94", "Si -1.58 -2.33 -1.94", "N 2.53 -1.10 2.16", "N -2.53 -1.10 2.16", "Si 2.92 0.44 -1.90", "Si -2.92 0.44 -1.90", "N 2.14 2.94 -0.35", "N -2.14 2.94 -0.35", "N 1.97 1.64 -2.72", "N -1.97 1.64 -2.72", "N 2.50 -1.08 -2.69", "N -2.50 -1.08 -2.69", "Si -1.59 3.13 -1.93", "Si 1.59 3.13 -1.93", "Si 1.58 -2.32 2.90", "Si -1.58 -2.33 2.90", "O 0.00 3.44 -2.14", "Si 2.87 0.42 2.91", "Si -2.87 0.42 2.91", "O 0.00 -4.26 0.24", "Si 1.58 -3.96 0.48", "Si -1.58 -3.96 0.48"], "highest_saddle": ["S 0.00 0.00 0.00", "Si -1.19 -1.75 -0.78", "Si -1.27 1.71 1.52", "O 0.27 -2.14 -1.49", "O 0.32 1.99 1.75", "Si 1.77 -1.96 -0.86", "N -2.57 0.66 0.91", "Si -2.69 0.75 -0.83", "N -1.79 -2.17 0.85", "N -2.38 -0.76 -1.61", "N 2.81 0.67 0.88", "N -1.82 2.02 -1.63", "N 2.20 -2.14 0.82", "Si 1.91 1.93 1.65", "N 2.76 -0.74 -1.59", "Si -2.71 -0.92 1.59", "Si 3.10 0.77 -0.82", "N 2.24 2.03 -1.61", "Si 3.09 -0.88 1.59", "N -1.74 3.28 0.81", "Si -1.34 3.46 -0.84", "O 0.22 1.54 -3.49", "O 0.24 3.77 -1.06", "Si -1.36 1.83 -3.26", "Si 1.83 3.51 -0.83", "N -2.31 -0.78 3.28", "O 0.23 -1.66 3.79", "N -1.71 1.95 3.24", "Si 1.80 1.86 -3.25", "N -1.77 -3.43 -1.57", "N 2.29 3.39 0.81", "Si -1.35 -3.63 1.57", "O 0.24 -3.95 1.35", "Si -2.67 -0.92 -3.26", "N 2.73 -0.73 3.27", "Si 1.81 -3.63 1.58", "N 2.31 -3.48 -1.60"]}, "warnings_in_any_run_including_those_set_aside": {"cutoff_below_recommended": "The cutoff of 420 eV is below the recommended 500 eV.", "neb_end_point": "The first end point is at least 0.092 eV higher than another geometry on the same side of the energy maximum, so the barrier from this end point is underestimated.", "barrier_in_doubt": "The path is highest at an end point, so it has no barrier, to the accuracy of force_tolerance."}, "run_times": ["a first look at one charge, with several r²SCAN relaxations side by side, in our DFT code (81 atoms): 222 s on 16 vCPUs (AMD EPYC).", "a stretch of the search, which is many r²SCAN relaxations and elastic bands, in our DFT code, 4 runs (81 to 241 atoms): 795 to 6,990 s each on 16 vCPUs (AMD EPYC).", "r²SCAN single point, in our DFT code, 2 runs (81 atoms): 17 to 24 s each on 16 vCPUs (AMD EPYC).", "r²SCAN single point, at the higher cutoff and on the finer mesh, in our DFT code, 2 runs (241 atoms): 35 to 42 s each on 16 vCPUs (AMD EPYC).", "relaxations in r²SCAN and then in HSE06, in our DFT code (81 atoms): 47 s on 16 vCPUs (AMD EPYC).", "elastic bands in r²SCAN and then in HSE06, with their ends' relaxations, in our DFT code (81 atoms): 283 s on 16 vCPUs (AMD EPYC).", "HSE06 single point, in our DFT code (81 atoms): 32 s on 16 vCPUs (AMD EPYC).", "r²SCAN single points that test a closed shell against spin-polarised states, in our DFT code, 3 runs (81 to 241 atoms): 42 to 148 s each on 16 vCPUs (AMD EPYC)."]}